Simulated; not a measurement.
{"formula": "LuNi5Sn", "space_group": "Pnma", "property": "electric field gradients and quadrupole couplings", "method": {"name": "r²SCAN", "program": "our DFT code", "known_error": "In our tests on 74 crystals, none a known magnet or with a U, 83 quadrupole couplings lay typically 10% from the measured ones, but small ones can be far off, and in four salts with nearly degenerate d orbitals Fe's Mössbauer splittings were mostly 1.6 to 3 times too large."}, "notes": ["The gradients are for atoms at rest. Vzz is the tensor's principal value of largest size. A coupling is the size of eQVzz/h, for the isotope's tabulated quadrupole moment Q (Stone, IAEA, INDC(NDS)-0833, 2021). A site's number counts its element's sites in the structure's order.", "Spin–orbit coupling is left out, which can move the gradients at and beside Lu and Sn. In our tests it moved some heavy elements' by next to nothing, and Bi's in Bi₂Se₃ by over half.", "The gradient at Ni1, Ni2, Ni3 and Ni4 is less sure than the known error says. In our repeats of gradients over 0.3 × 10²¹ V/m² that passed our other checks, our DFT code's and VASP's sizes differed by over a quarter at 17 of 48 sites of Ni and 12 of 44 of Ir, against 4% of all others.", "The gradients are those of the magnetic state, whose order, uneven filling of the orbitals or slight distortion can give a site a gradient or an asymmetry that the structure's symmetry forbids. Where it makes a site's atoms differ, the largest is given. An NQR line leaves out the hyperfine field of that order, which would split it."], "caution": "Some of these results are doubtful; see the notes after them.", "values": {"sites": {"Lu": {"Vzz_1e21_V_per_m2": 9.98, "asymmetry": 0.07, "Vzz_axis": "at 78° to its shortest bond (to Ni)", "isotope": "175Lu", "quadrupole_coupling_size_MHz": 842, "highest_NQR_line_MHz": 180}, "Ni1": {"Vzz_1e21_V_per_m2": 1.89, "asymmetry": 0.55, "isotope": "61Ni", "quadrupole_coupling_size_MHz": 7.42, "highest_NQR_line_MHz": 3.89}, "Ni2": {"Vzz_1e21_V_per_m2": -2.49, "asymmetry": 0.9, "isotope": "61Ni", "quadrupole_coupling_size_MHz": 9.74, "highest_NQR_line_MHz": 5.49}, "Ni3": {"Vzz_1e21_V_per_m2": -2.09, "asymmetry": 0.11, "isotope": "61Ni", "quadrupole_coupling_size_MHz": 8.2, "highest_NQR_line_MHz": 4.11}, "Ni4": {"Vzz_1e21_V_per_m2": -2.46, "asymmetry": 0.73, "isotope": "61Ni", "quadrupole_coupling_size_MHz": 9.62, "highest_NQR_line_MHz": 5.22}, "Sn": {"Vzz_1e21_V_per_m2": -7.24, "asymmetry": 0.88}}}, "structure": {"cell": {"a": 7.927, "b": 4.774, "c": 10.126}, "sites": [["Lu", "4c", 0.2471, 0.25, 0.0619], ["Ni", "4c", 0.0463, 0.25, 0.5996], ["Ni", "4c", 0.3111, 0.25, 0.7415], ["Ni", "4c", 0.4157, 0.25, 0.5165], ["Ni", "8d", 0.0661, 0.5, 0.8097], ["Sn", "4c", 0.1399, 0.25, 0.3621]], "relaxed_in": "r²SCAN", "starting_structure": "a calculated one from the Materials Project"}, "ground_state": {"method": "r²SCAN", "program": "our DFT code", "energy_above_hull_meV_per_atom": 0, "magnetic_order": "ferromagnetic", "kind_of_order_is_decided_in_this_method": false}, "notes_on_the_results": {"notes": ["Among the atoms of Lu, Vzz lies along 2 different directions.", "At Ni1, Ni2, Ni3, Ni4 and Sn, a coarser mesh of k-points may change the gradient by up to a quarter, or by 0.04 × 10²¹ V/m² where it is small.", "Where the asymmetry is near 1, Vzz's sign and axis say little.", "The remaining notes are on the crystal's structure and ground state.", "The magnetic order is undecided, since the lowest states are too close to rank with confidence. DFT often gives a metal weak moments that the real one lacks, so this one's may not be real."]}, "run_times": {"this_property": ["Our DFT code, r²SCAN single point with electric field gradients, 2 runs (28 atoms, spin-polarised): 96 s (144 k-points) and 2.5 min (280 k-points) on 16 vCPUs (AMD EPYC)."]}}